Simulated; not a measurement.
{"formula": "MoSeS", "space_group": "P6_3mc", "property": "point defect", "of": {"defect": "N on S's site"}, "method": {"name": "HSE06 supercell at one k-point, with the atoms held where r²SCAN+rVV10 left them after a search in PBEsol, and corrected for its size", "program": "VASP 6.6.1, with our DFT code for the band gap and the permittivities, and pydefect 0.10.1 for the correction", "known_error": "Only two deep acceptors' levels were checked, which were 0.06 and 0.13 eV deeper than measured."}, "notes": ["Charges from +1 to −1 were calculated, in a supercell of 54 atoms whose images lie 9.7 Å apart. There, at one mean-value k-point, away from Γ, VASP relaxed six defect structures with PBEsol, and then, with r²SCAN+rVV10, the best at each charge that the defect held. A relaxation stops, often at its first step in the second functional, once it is predicted to gain under 4 meV more in the first or 8 meV in the second, and that gain is counted. One that runs out of steps may have up to 50 meV left. The size correction (after Kumagai and Oba) uses a static permittivity of 6.4 to 15.8 by axis.", "Only the nearest neighbours are listed, so longer bonds may be left out."], "caution": "Some of these results are doubtful; see the notes after them.", "values": {"host_band_gap_eV": 1.36, "stable_charges": [0, -1], "further_charges_may_be_stable": true, "transition_levels": [{"charges": "0/-1", "above_valence_band_eV": null, "below_conduction_band_eV": null}]}, "structure": {"cell": {"a": 3.238, "c": 12.733}, "sites": [["Mo", "2b", "1/3", "2/3", 0], ["Se", "2b", "1/3", "2/3", 0.367], ["S", "2b", "1/3", "2/3", 0.6195]], "relaxed_in": "r²SCAN+rVV10", "starting_structure": "a calculated one from the Open Quantum Materials Database"}, "ground_state": {"method": "r²SCAN+rVV10", "program": "our DFT code", "energy_above_hull_meV_per_atom": 6, "magnetic_order": "none"}, "notes_on_the_results": {"notes": ["VASP then ran HSE06 on three of the defect's structures and on the perfect cell, with the atoms held. Those are the states that were stable in r²SCAN or might become so, and the hybrid hasn't tested any other charge. The valence-band top is the perfect cell's highest level, moved by r²SCAN's step from its k-point to the true top, and the gap of 1.4 eV is HSE06's by our DFT code.", "A carrier is widely spread in the hybrid. In so small a cell its exchange with itself and the size correction then make its level too deep, so that isn't settled. In our tests such acceptors came out 0.15 to 0.35 eV deeper than measured.", "A charge of +1 isn't counted, since its last carriers are probably the band's own, which only so small a cell holds near the defect.", "As the Fermi level rises through the gap, the defect's charge seems to go from +1 to 0, then −1. (+1/0) isn't settled, and came out 0.02 eV above the valence-band top and 1.34 eV below the conduction-band bottom. (0/−1) isn't settled, and came out 0.61 eV above the valence-band top and 0.75 eV below the conduction-band bottom.", "Counting from the valence-band top, the study from r²SCAN+rVV10's energies, in the same gap, has (0/−1) at 0.32 eV.", "At a charge of −1, it has 3 Mo at 2.02 Å, where S had 3 Mo at 2.41 Å, and lies 0.5 Å off the site. At a charge of 0, with one unpaired electron and 63% of the atoms' spin on two Mo and one N, it has 3 Mo at 2.01 Å, where S had 3 Mo at 2.41 Å, and lies 0.5 Å off the site. At a charge of +1, it has 3 Mo at 1.97 to 2.01 Å, where S had 3 Mo at 2.41 Å, and lies 0.6 Å off the site.", "At a charge of +1 a carrier has a wide orbital, which in so small a cell gains up to 0.13 eV too much by exchange with itself, so it may be bound that much less.", "The remaining notes are on the crystal's structure and ground state.", "At its size, the gap in r²SCAN+rVV10 is typically 20 to 40% too narrow, by our tests, and can be under half the real one."]}, "run_times": {"this_property": ["Our DFT code, r²SCAN single point, 2 runs (6 atoms): 5 s (98 k-points) and 7 s (432 k-points) on 4 vCPUs (AMD EPYC).", "Our DFT code, r²SCAN single point with band energies, 4 runs (6 atoms): from 6 s (243 k-points, bands at 4 k-points) to 13 s (300 k-points, bands at 124 k-points) on 4 vCPUs (AMD EPYC), summing to 35 s.", "Our DFT code, HSE06 single point with band energies (6 atoms, 243 k-points, bands at 1 k-point): 30 s on 16 vCPUs (AMD EPYC).", "Our DFT code, HSE06 single point (6 atoms, 243 k-points): 23 s on 16 vCPUs (AMD EPYC).", "Our DFT code, r²SCAN DFPT Γ-point phonons, permittivity and Born charges with their ground state (6 atoms, 243 k-points, further k-points of its own for the field's response): 23 s on 16 vCPUs (AMD EPYC).", "pydefect, finite-size charge corrections, 12 runs: 2 to 4 s each on 4 vCPUs (AMD EPYC), summing to 34 s.", "Its runs, timed or not, include those on the perfect crystal, and the semilocal search for the defect's structures."]}}